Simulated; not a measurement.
{"formula": "DyFe3(BO3)4", "space_group": "P3_121", "property": "Bader charges", "method": {"name": "r²SCAN+U (U = 2.5 eV on Fe), with Bader's analysis of the density", "program": "our DFT code", "known_error": "In our tests on ten compounds of lanthanides with 4f in the core, our DFT code's charge on the lanthanide was 0.03 to 0.08 e higher than VASP's, and no other element's differed by more."}, "notes": ["A Bader charge is not an oxidation state: in a salt it's usually smaller, and in an alloy it also counts how the atoms share the space.", "Our own script averages the atoms' charges, and gives any maximum of the density on a bond between two like atoms of a non-metal or metalloid to those atoms.", "The remaining notes are on the crystal's structure and ground state.", "Dy is calculated as trivalent, with its 4f electrons held in the core, so their moment and levels are left out. Its PAW file is pslibrary's, regenerated with an added f projector that was set by agreement with VASP.", "In our tests on oxides, the gap in r²SCAN with a U missed measured ones by 0.5 eV on average, and was about as often too wide as too narrow.", "r²SCAN+U can choose the wrong magnetic order, or give one to a crystal that really has none."], "structure": {"cell": {"a": 9.523, "c": 7.568}, "sites": [["Dy", "3a", 0.336, 0, "1/3"], ["Fe", "3a", 0.8833, 0, "1/3"], ["Fe", "6c", 0.2102, 0.6629, 0.9861], ["B", "3b", 0.3317, 0, "5/6"], ["B", "3b", 0.7786, 0, "5/6"], ["B", "6c", 0.1282, 0.6784, 0.4818], ["O", "3b", 0.1877, 0, "5/6"], ["O", "3b", 0.9224, 0, "5/6"], ["O", "6c", 0.0038, 0.5301, 0.8531], ["O", "6c", 0.1234, 0.818, 0.5105], ["O", "6c", 0.1453, 0.4747, 0.1556], ["O", "6c", 0.1474, 0.7856, 0.1468], ["O", "6c", 0.2809, 0.7009, 0.4515]], "relaxed_in": "r²SCAN+U (U = 2.5 eV on Fe)", "starting_structure": "a calculated one from the Materials Project"}, "values": {"mean_charges_e": {"Dy": 2.29, "Fe": 2.02, "B": 2.42, "O": -1.5}, "mean_basin_volumes_Å3": {"Dy": 13.5, "Fe": 7.6, "B": 1.5, "O": 13.0}}, "ground_state": {"method": "r²SCAN+U", "program": "our DFT code", "energy_above_hull_meV_per_atom": 19, "magnetic_order_without_4f_moments": "antiferromagnetic"}, "run_times": {"this_property": ["Our DFT code, r²SCAN+U single point with Bader charges (120 atoms, 36 k-points, spin-polarised): 3.7 min on 16 vCPUs (AMD EPYC)."]}}